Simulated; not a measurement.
{"material": "Au₅Sn on c-BN(001)", "family": "contacts to nitride semiconductors", "design": {"semiconductor": "c-BN", "face": "(001)", "contact": "Au5Sn"}, "name": "Au₅Sn on c-BN(001)", "semiconductor": "c-BN", "semiconductor_face": "(001)", "contact": "Au5Sn", "contact_structure": "relaxed from COD 1510571", "contact_space_group": "R32", "spin": "none, so any magnetic order is left out", "terminating_element": null, "segregated_element": null, "method": "Periodic cells of alternating semiconductor and contact, each with two interfaces and its own orientation of the contact, which takes the strain. The learned potential PET-MAD chose each cell's endings and arrangement. Our DFT code then relaxed all but the semiconductor's middle in r²SCAN (PAW, 480 eV). A barrier joins r²SCAN's Fermi level to the bulk's HSE06 band edges through the electrostatic potential in that middle, with spin–orbit coupling in the valence edge. It and the interface energy are means of the cell's two interfaces. The interface energy is against the bulk semiconductor and the strained contact, whose strain energy is the learned potential's, at the chemical potentials given, which are in the middle of any range that is left free, and against the pure element for any added atoms. That with no reservoir has each cell at the potentials that favour it least, of those that the two crystals allow. A relaxation has settled once its forces are under 0.12 eV/Å and the next step promises under 0.03 eV, or once they are under 0.35 eV/Å and two steps have gained under 0.03 eV.", "check_against_measurements": {"summary": "This method failed its comparison with measurements on such contacts. Against published electron barriers of 13 contacts on GaN and AlN, it was 1.16 eV off (root mean square), though studies of n-type and p-type layers differ by more than that among themselves. Within one study, the difference between two contacts was 1.00 eV off, which is worse than the 0.42 eV of predicting none. AlGaN₂, BN, most compounds and interface energies are unchecked. That comparison came before the search was made to favour stoichiometric faces, and a rerun of most of its cases was still worse than predicting none. The calculated gaps of GaN and AlN are 3.15 and 5.61 eV, against a measured 3.43 (Liu et al., MRS Proceedings) and 6.02 (Physical Review B 82, 075208, 2010). So these values are this method's, and aren't known to be a real contact's.", "properties": {}}, "notes": ["with one cell, the barrier is that of the arrangement found, and another search could give a different one", "every interface is clean and at 0 K; the search lets the outer 3 to 4 Å of each crystal mix, which for a reactive metal can take up most or all of the contact, as that may be only 11 Å thick", "the search is short and can miss the lowest arrangement, and the barriers have no image lowering or band bending", "the k-mesh is shifted to leave out the zone's centre, so states at a band's very edge aren't sampled; a negative barrier means that the Fermi level lies in the band, and its size is rough", "VASP supplied the band edges' small steps from the k-mesh to the true extrema, and the spin–orbit shift", "in choosing the cells, any more or less N than a stoichiometric face has was priced at whichever end of the semiconductor's range of chemical potentials favours it least"], "electron_barrier_eV": 3.97, "hole_barrier_eV": 1.81, "hse06_band_gap_eV": 5.78, "interface_energy_J_per_m2": 4.48, "interface_energy_with_no_reservoir_J_per_m2": 4.55, "values_are": "means over the cells", "cells_without_a_result": 0, "barrier_standard_error_eV": 0.27, "barrier_standard_error_is": "from the 0.27 eV by which such a contact's cells usually scatter", "chemical_potentials_against_the_elements_eV": {"B": -1.32, "N": -1.32, "Au": -0.02, "Sn": -0.09}, "cells": [{"contact_face": "(10-11)", "contact_strains_percent": [0.8, -0.3], "area_angstrom2": 26.1, "formula": "Au16B40N40Sn6", "electron_barrier_eV": 3.97, "hole_barrier_eV": 1.81, "interface_energy_J_per_m2": 4.48, "rough_electron_barriers_at_the_semiconductors_upper_and_lower_faces_from_the_field_in_its_middle_eV": [4.06, 3.88], "k_mesh": [6, 6, 1], "largest_force_eV_per_angstrom": 0.335, "relaxation_settled": true, "thickest_mixed_layer_angstrom": 0.0, "contact_atoms": 22, "contact_atoms_over_3.6_angstrom_from_the_semiconductors": 15, "structure_from_the_learned_potential": {"lattice_angstrom": [[-5.11, 0.0, 0.0], [-2.555, -5.11, 0.0], [0.65, 1.725, 35.248]], "species": ["Au", "Au", "Sn", "Au", "Sn", "B", "B", "N", "N", "N", "N", "B", "B", "B", "B", "N", "N", "N", "N", "B", "B", "B", "B", "N", "N", "N", "N", "B", "B", "B", "B", "N", "N", "N", "N", "B", "B", "B", "B", "N", "N", "N", "N", "B", "B", "B", "B", "N", "N", "N", "N", "B", "B", "B", "B", "N", "N", "N", "N", "B", "B", "B", "B", "N", "N", "N", "N", "B", "B", "B", "B", "N", "N", "N", "N", "B", "B", "B", "B", "N", "N", "N", "N", "B", "B", "Sn", "Sn", "Au", "Au", "Au", "Au", "Au", "Au", "Sn", "Au", "Au", "Au", "Au", "Au", "Sn", "Au", "Au"], "cartesian_positions_angstrom": [[-2.625, -4.637, -13.423], [-1.94, -1.776, -12.666], [-5.149, -4.235, -12.007], [-2.566, -3.668, -10.699], [-5.095, -1.334, -9.638], [-3.591, -3.812, -8.796], [-6.641, -3.812, -8.783], [-3.814, -5.069, -8.151], [-6.412, -5.064, -8.146], [-6.341, -2.592, -8.107], [-3.879, -2.595, -8.103], [-2.556, -0.018, -7.29], [-2.557, -2.5, -7.251], [-5.108, -2.586, -7.185], [-5.114, 0.001, -7.204], [-2.556, -1.263, -6.345], [-5.11, -1.275, -6.317], [-2.553, -3.82, -6.307], [-5.112, -3.855, -6.302], [-3.832, -1.271, -5.418], [-1.278, -1.27, -5.419], [-3.834, -3.837, -5.409], [-6.385, -3.836, -5.406], [-1.279, -0.0, -4.51], [-3.832, -0.001, -4.511], [-3.834, -2.554, -4.522], [-1.277, -2.55, -4.521], [-2.554, -5.111, -3.607], [-5.11, -5.11, -3.605], [-5.11, -2.554, -3.61], [-2.555, -2.555, -3.612], [-2.555, -3.832, -2.71], [-5.11, -3.832, -2.71], [-5.11, -1.278, -2.71], [-2.555, -1.278, -2.71], [-3.832, -1.278, -1.807], [-1.278, -1.278, -1.807], [-3.832, -3.832, -1.807], [-6.387, -3.832, -1.807], [-3.832, 0.0, -0.903], [-1.278, 0.0, -0.903], [-3.832, -2.555, -0.903], [-6.387, -2.555, -0.903], [-2.555, -2.555, 0.0], [-5.11, -2.555, 0.0], [0.0, 0.0, 0.0], [-2.555, 0.0, 0.0], [-2.555, -1.278, 0.903], [-5.11, -1.278, 0.903], [-2.555, -3.832, 0.903], [-5.11, -3.832, 0.903], [-6.387, -3.832, 1.807], [-3.832, -3.832, 1.807], [-3.832, -1.278, 1.807], [-1.278, -1.278, 1.807], [-6.387, -2.555, 2.71], [-3.832, -2.555, 2.71], [-3.832, 0.0, 2.71], [-1.278, 0.0, 2.71], [-2.554, 0.0, 3.603], [0.0, 0.0, 3.608], [-2.553, -2.554, 3.606], [-5.11, -2.553, 3.605], [-5.113, -3.835, 4.508], [-5.109, -1.277, 4.511], [-2.549, -1.272, 4.511], [-2.552, -3.833, 4.51], [-3.831, -3.842, 5.401], [-3.829, -1.272, 5.404], [-6.387, -3.839, 5.413], [-1.272, -1.272, 5.416], [-3.834, -2.558, 6.291], [-6.384, -2.557, 6.304], [-3.834, -5.1, 6.315], [-3.827, -0.011, 6.312], [-2.598, -2.553, 7.208], [-5.062, -2.556, 7.216], [-5.107, -0.002, 7.245], [-2.552, -0.004, 7.24], [-2.511, -1.276, 8.094], [-2.513, -3.831, 8.102], [-5.139, -3.841, 8.103], [-5.14, -1.277, 8.107], [-1.275, -1.689, 8.79], [-6.38, -3.427, 8.809], [-3.827, -3.942, 9.849], [-3.806, -1.167, 9.864], [-6.382, -3.942, 11.199], [-1.264, -1.145, 11.246], [-3.867, -3.405, 12.761], [-4.672, -0.503, 13.43], [-6.424, -2.754, 13.778], [-2.194, -0.112, 14.767], [-3.812, -2.389, 15.435], [-7.231, -4.628, 16.21], [-1.202, -1.903, 16.796], [-4.665, -4.242, 17.588], [-3.757, -1.477, 18.311], [-2.035, -3.812, 19.013], [-1.217, -1.005, 19.696], [-4.57, -3.336, 20.388], [-3.823, -0.52, 21.322]]}, "structure_relaxed_in_r2scan": {"lattice_angstrom": [[-5.11, 0.0, 0.0], [-2.555, -5.11, 0.0], [0.739, 1.696, 35.189]], "species": ["Au", "Au", "Sn", "Au", "Sn", "B", "B", "N", "N", "N", "N", "B", "B", "B", "B", "N", "N", "N", "N", "B", "B", "B", "B", "N", "N", "N", "N", "B", "B", "B", "B", "N", "N", "N", "N", "B", "B", "B", "B", "N", "N", "N", "N", "B", "B", "B", "B", "N", "N", "N", "N", "B", "B", "B", "B", "N", "N", "N", "N", "B", "B", "B", "B", "N", "N", "N", "N", "B", "B", "B", "B", "N", "N", "N", "N", "B", "B", "B", "B", "N", "N", "N", "N", "B", "B", "Sn", "Sn", "Au", "Au", "Au", "Au", "Au", "Au", "Sn", "Au", "Au", "Au", "Au", "Au", "Sn", "Au", "Au"], "cartesian_positions_angstrom": [[-2.69, -4.486, -13.45], [-2.034, -1.676, -12.633], [-5.148, -4.121, -12.011], [-2.56, -3.733, -10.717], [-5.096, -1.319, -9.611], [-3.594, -3.826, -8.802], [-6.63, -3.815, -8.793], [-3.815, -5.071, -8.136], [-6.407, -5.061, -8.139], [-6.345, -2.597, -8.115], [-3.876, -2.607, -8.113], [-2.558, -0.012, -7.276], [-2.559, -2.509, -7.252], [-5.111, -2.601, -7.195], [-5.111, 0.007, -7.197], [-2.554, -1.268, -6.346], [-5.116, -1.283, -6.322], [-2.556, -3.822, -6.301], [-5.11, -3.852, -6.298], [-3.836, -1.274, -5.427], [-1.28, -1.275, -5.419], [-3.835, -3.831, -5.411], [-6.387, -3.831, -5.413], [-1.277, 0.001, -4.511], [-3.834, -0.0, -4.517], [-3.834, -2.548, -4.516], [-1.277, -2.552, -4.512], [-2.554, -5.113, -3.61], [-5.112, -5.112, -3.612], [-5.109, -2.552, -3.611], [-2.557, -2.554, -3.611], [-2.555, -3.832, -2.71], [-5.11, -3.832, -2.71], [-5.11, -1.278, -2.71], [-2.555, -1.278, -2.71], [-3.832, -1.278, -1.807], [-1.278, -1.278, -1.807], [-3.832, -3.832, -1.807], [-6.387, -3.832, -1.807], [-3.832, 0.0, -0.903], [-1.278, 0.0, -0.903], [-3.832, -2.555, -0.903], [-6.387, -2.555, -0.903], [-2.555, -2.555, 0.0], [-5.11, -2.555, 0.0], [0.0, 0.0, 0.0], [-2.555, 0.0, 0.0], [-2.555, -1.278, 0.903], [-5.11, -1.278, 0.903], [-2.555, -3.832, 0.903], [-5.11, -3.832, 0.903], [-6.387, -3.832, 1.807], [-3.832, -3.832, 1.807], [-3.832, -1.278, 1.807], [-1.278, -1.278, 1.807], [-6.387, -2.555, 2.71], [-3.832, -2.555, 2.71], [-3.832, 0.0, 2.71], [-1.278, 0.0, 2.71], [-2.555, -0.001, 3.608], [-0.0, -0.001, 3.613], [-2.553, -2.555, 3.615], [-5.112, -2.549, 3.612], [-5.115, -3.834, 4.509], [-5.109, -1.276, 4.516], [-2.55, -1.272, 4.516], [-2.557, -3.834, 4.513], [-3.835, -3.839, 5.411], [-3.833, -1.268, 5.413], [-6.392, -3.841, 5.421], [-1.272, -1.278, 5.425], [-3.838, -2.555, 6.304], [-6.389, -2.562, 6.309], [-3.83, -5.098, 6.323], [-3.829, -0.013, 6.331], [-2.597, -2.554, 7.216], [-5.076, -2.548, 7.219], [-5.109, -0.006, 7.259], [-2.55, -0.001, 7.244], [-2.507, -1.277, 8.107], [-2.524, -3.831, 8.121], [-5.162, -3.834, 8.108], [-5.146, -1.284, 8.128], [-1.276, -1.659, 8.848], [-6.395, -3.449, 8.834], [-3.856, -3.96, 9.85], [-3.806, -1.176, 9.859], [-6.404, -3.965, 11.206], [-1.263, -1.162, 11.25], [-3.926, -3.384, 12.732], [-4.733, -0.454, 13.484], [-6.484, -2.713, 13.73], [-2.216, -0.088, 14.77], [-3.816, -2.364, 15.394], [-7.226, -4.536, 16.2], [-1.163, -1.852, 16.759], [-4.668, -4.203, 17.529], [-3.707, -1.456, 18.285], [-2.035, -3.807, 19.002], [-1.15, -1.009, 19.585], [-4.58, -3.38, 20.325], [-3.83, -0.44, 21.313]]}}], "notes_on_the_results": {"notes": ["the search could add or remove atoms at the chemical potentials given, as if from a reservoir, and the interface energy includes what that gained; had the two crystals been their only source, with pure elements left over, the same cells would give 4.55 J/m², or less if those elements reacted in turn"]}, "run_times": ["structure search with the learned potential PET-MAD (102 atoms): 694 s on 16 vCPUs (AMD EPYC).", "r²SCAN relaxation in our DFT code (102 atoms): 324 s on 16 vCPUs (Intel Xeon).", "r²SCAN single point in our DFT code (102 atoms): 189 s on 16 vCPUs (AMD EPYC)."]}